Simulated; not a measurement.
{"formula": "AgAuTa2S4", "space_group": "P-3m1", "property": "Bader charges", "method": {"name": "r²SCAN, with Bader's analysis of the density", "program": "our DFT code", "known_error": "In our tests on over 100 crystals, our DFT code's and VASP's mean charges of an element differed by 0.01 e in the median, and by about 0.3 e at most, in perchlorates, where our DFT code's match a calculation with all the electrons."}, "notes": ["Sites are numbered by element in the order of the structure's list, and are given only where an element's atoms differ by 0.05 e or more.", "A Bader charge is not an oxidation state: in a salt it's usually smaller, and in an alloy it also counts how the atoms share the space.", "Our own script averages the atoms' charges, and gives any maximum of the density on a bond between two like atoms of a non-metal or metalloid to those atoms.", "Electrons between the atoms, as in an electride, count as an atom's unless the density has a maximum there.", "The values leave out spin–orbit coupling.", "The remaining notes are on the crystal's structure and ground state.", "r²SCAN puts Cu's and Ag's filled d levels too high, so such a compound's gap is typically 0.6 to 1.1 eV too narrow, and can close."], "values": {"mean_charges_e": {"Ag": 0.31, "Au": 0.17, "Ta": 1.64, "S": -0.94}, "charges_of_unlike_sites_e": {"S1": -0.98, "S2": -0.9}, "mean_basin_volumes_Å3": {"Ag": 22.3, "Au": 23.1, "Ta": 13.2, "S": 19.5}}, "structure": {"cell": {"a": 3.327, "c": 15.639}, "sites": [["Ag", "1a", 0, 0, 0], ["Au", "1b", 0, 0, 0.5], ["Ta", "2d", "1/3", "2/3", 0.2526], ["S", "2c", 0, 0, 0.1537], ["S", "2c", 0, 0, 0.3511]], "relaxed_in": "r²SCAN", "starting_structure": "a calculated one from the Open Quantum Materials Database"}, "ground_state": {"method": "r²SCAN", "program": "our DFT code", "energy_above_hull_meV_per_atom": 27, "magnetic_order": "none"}, "run_times": {"this_property": ["Our DFT code, r²SCAN single point with Bader charges (8 atoms, 900 k-points): 31 s on 4 vCPUs (Intel Xeon)."]}}